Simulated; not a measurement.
{"formula": "Cd2CoO4", "space_group": "P2_1/c", "property": "effective masses", "method": {"name": "r²SCAN+U without spin–orbit coupling or phonons, as the bare bands' conductivity masses, averaged over each edge's carriers at 300 K", "program": "The DFT code and BoltzTraP2 26.3.1"}, "notes": ["A carrier's mass is the harmonic mean over directions.", "The distance to the next band is the least at one k-point, among the states within 0.1 eV of the edge.", "The moments are held in their order, which a real crystal may have lost at 300 K. Another order, even of nearly the same energy, can halve or double a heavy mass.", "The magnetic cell is 4 times as large as the crystal's primitive cell. That folds the bands, so the next band can be the same one, brought from another wavevector.", "These masses can depend strongly on the U, and with the same U two codes differed by a quarter in one of our tests. Real carriers in such a crystal may hop as small polarons, which are left out.", "The remaining notes are on the crystal's structure and ground state.", "In our tests on oxides, the gap in r²SCAN with a U missed measured ones by 0.5 eV on average, and was about as often too wide as too narrow.", "r²SCAN+U can choose the wrong magnetic order, or give one to a crystal that really has none.", "With a U, an order of the d orbitals can distort a crystal far more than it really does."], "caution": "Some of these results are doubtful; see the notes after them.", "values": {"electron_mass_mₑ": 3.6, "electron_masses_by_direction_mₑ": {"at 19° from the normal to the ab plane": 2.4, "along b": 4.0, "at 19° from a": 6.2}, "electron_density_of_states_mass_mₑ": 2.4, "effective_density_of_conduction_states_at_300_K_per_cm3": 9.4e+19, "distance_to_the_next_conduction_band_of_its_spin_eV": 0.0, "hole_mass_mₑ": 2.9, "hole_masses_by_direction_mₑ": {"at 25° from a": 1.9, "along b": 3.6, "at 4° from [101]": 4.5}, "hole_density_of_states_mass_mₑ": 3.4, "effective_density_of_valence_states_at_300_K_per_cm3": 1.6e+20, "distance_to_the_next_valence_band_of_its_spin_eV": 0.0}, "structure": {"cell": {"a": 3.008, "b": 9.564, "c": 5.466, "beta": 90.28}, "sites": [["Cd", "4e", 0.4978, 0.174, 0.5608], ["Co", "2a", 0, 0, 0], ["O", "4e", 0.0034, 0.6808, 0.6248], ["O", "4e", 0.4881, 0.5414, 0.2876]], "relaxed_in": "r²SCAN+U (U = 2.3 eV on Co)", "starting_structure": "a calculated one from the Open Quantum Materials Database"}, "ground_state": {"method": "r²SCAN+U", "program": "dft", "energy_above_hull_meV_per_atom": 71, "magnetic_order": "antiferromagnetic"}, "notes_on_the_results": {"notes": ["The gap of these bands, 0.94 eV, is well under HSE06's, 1.94, but HSE06 can overstate the gaps of such compounds, so either may be the nearer.", "The remaining notes are on the crystal's structure and ground state.", "The crystal's structure is within 0.1 Å of space group Pbam.", "The crystal's relaxation began in space group Pbam with 14 atoms in the primitive cell, and didn't keep that symmetry."], "on_the_method": {"known_error": "We have no test on magnets or on bands as narrow as its electrons', whose masses depend strongly on the functional and the U, and whose real carriers often hop as small polarons."}}, "run_times": {"this_property": ["r²SCAN+U single point with band energies, 9 runs (56 atoms, 64 k-points, spin-polarised): from 1.8 min (bands at 32 k-points) to 15 min (bands at 160 k-points) on 16 vCPUs (Intel Xeon), summing to 63 min.", "BoltzTraP2, band interpolation and Boltzmann transport (56 atoms, 26 bands, 488 irreducible k-points): 19 s on 4 vCPUs (Intel Xeon).", "Together these used 17 vCPU-hours."]}}